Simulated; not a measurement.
{"formula": "Ba5Sb2OSe", "space_group": "P4/mmm", "property": "surface energy and band edges", "of": {"face": "(1 0 1)", "terminations": ["half a plane of Ba2O, with Ba at 1.18 Å beneath it as cut", "half a plane of Ba2O, with Ba at 1.18 Å beneath it as cut"]}, "method": {"name": "r²SCAN+rVV10 on a slab", "program": "dft"}, "notes": ["The cut leaves half of one plane on each side, and a face that ends in a whole plane can have very different values.", "The cut breaks 10.1 Ba–Sb (3.64 to 3.68 Å), 2.9 Ba–O (2.58 to 3.09 Å) and 2.9 Ba–Se (3.64 Å) bonds per nm², for the two new faces together.", "The slab's two sides end in the same planes, but their atoms may lie differently, so its energy and stress are their means, and any pair of numbers has one for each.", "The slab is bare and stoichiometric. A learned potential (PET-OMat) chose its cut and starting positions, from which r²SCAN+rVV10 relaxed it, with its middle held.", "The values leave out spin–orbit coupling.", "The remaining notes are on the crystal's structure and ground state.", "Without spin–orbit coupling, a narrow gap in r²SCAN+rVV10 of a compound of Sb, Te, Hg or Tl can be too wide as well as too narrow.", "With spin–orbit coupling a gap in r²SCAN+rVV10 is usually too narrow, so it needn't be nearer the real one than the gap without."], "caution": "Some of these results are doubtful; see the notes after them.", "structure": {"cell": {"a": 5.152, "c": 12.444}, "sites": [["Ba", "1a", 0, 0, 0], ["Ba", "2e", 0, 0.5, 0.5], ["Ba", "2h", 0.5, 0.5, 0.2518], ["Sb", "2g", 0, 0, 0.2925], ["O", "1d", 0.5, 0.5, 0.5], ["Se", "1c", 0.5, 0.5, 0]], "relaxed_in": "r²SCAN+rVV10", "starting_structure": "a calculated one from the Alexandria database", "slab": {"atoms": 90, "thickness_A": 23.8, "surface_cell": {"a": 5.15, "b": 26.94, "gamma": 90.0}}}, "values": {"mean_surface_energy_J_per_m2": null, "ionisation_energy_eV": null, "electron_affinity_eV": null}, "ground_state": {"method": "r²SCAN+rVV10", "program": "dft", "energy_above_hull_meV_per_atom": 51, "magnetic_order": "none"}, "notes_on_the_results": {"notes": ["More than 3.5 Å below the face, neighbouring atoms move 0.9 Å against each other as the slab relaxes, so it may no longer be a piece of this crystal. So its figures are unreliable, and none is given as a value."], "on_the_method": {"known_error": "None applies, since it gives no value."}}, "run_times": {"this_property": ["The learned potential PET-OMat, first guess at the structure, which DFT may not use (9 atoms): 8 s on 4 vCPUs (AMD EPYC).", "The learned potential PET-OMat, screening and relaxations of candidate slabs, 4 runs (at most 128 atoms): from 33 s (1 face) to 3.7 min (12 faces) on 16 vCPUs (AMD EPYC), summing to 6.1 min.", "r²SCAN+rVV10 single point, 8 runs: from 10 s (9 atoms, 108 k-points) to 53 s (18 atoms, 36 k-points, cell with vacuum) on 4 vCPUs (Intel Xeon), summing to 3.1 min.", "r²SCAN+rVV10 single point, 17 runs: from 11 s (9 atoms, 715 k-points) to 8.9 min (90 atoms, 33 k-points, cell with vacuum) on 16 vCPUs, summing to 43 min.", "r²SCAN+rVV10 relaxation in a fixed cell (9 atoms, 25 k-points, cell with vacuum, 4 steps): 20 s on 4 vCPUs (Intel Xeon).", "r²SCAN+rVV10 relaxation in a fixed cell, 8 runs (cell with vacuum): from 13 s (18 atoms, 25 k-points, 6 steps) to 9.2 min (90 atoms, 14 k-points, 7 steps) on 16 vCPUs, summing to 26 min.", "r²SCAN+rVV10 single point with band energies, 4 runs (cell with vacuum): from 46 s (18 atoms, 36 k-points, bands at 17 k-points) to 18 min (90 atoms, 33 k-points, bands at 13 k-points) on 16 vCPUs (Intel Xeon), summing to 39 min.", "r²SCAN+rVV10 single point with band energies (9 atoms, 64 k-points, bands at 1 k-point): 9 s on 4 vCPUs (Intel Xeon).", "HSE06 single point with band energies (9 atoms, 64 k-points, bands at 1 k-point): 26 s on 16 vCPUs (AMD EPYC).", "HSE06 single point (9 atoms, 16 k-points, cell with vacuum): 17 s on 16 vCPUs (Intel Xeon).", "Together these used 31 vCPU-hours.", "These runs were for 6 cuts of its faces together."]}}